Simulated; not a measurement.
{"material": "amorphous Sb₃₃Ge₁₃Te₅₄", "family": "selector and phase-change alloys", "design": {"base": "Te", "second": "Ge", "second_percent": 13, "third": "Sb", "third_percent": 33, "fourth": null, "fourth_percent": 0}, "nominal_atomic_percent": {"Ge": 13.0, "Sb": 33.0, "Te": 54.0}, "method": "One cell of this glass, which learned potentials quenched from the melt and DFT then relaxed. One cell's values scatter about the glass's. The melts were cooled under a load, which was chosen to bring six trial glasses near their measured densities. So fast a quench leaves more disorder than a real glass has, and the composition may really crystallise or unmix. The cells were relaxed in r²SCAN+rVV10 at one k-point, without spin, first by VASP and then more tightly by our DFT code, which moved this cell's atoms by up to 0.06 Å. The density, the neighbours, the spectrum and HSE06's levels are our DFT code's, of the cells as it left them. The moduli, the formation energy and any dielectric constant are VASP's, of the cells as VASP had left them. A cell counts as relaxed if no force is over 0.15 eV/Å. A learned potential proposes how the ions follow a strain or a field, and directions in which it slides are pinned. That can leave one cell's modulus a fifth too high. The moduli are Voigt's averages, an upper bound. Neighbours are counted within 0.4 Å of the sum of their covalent radii but not across four-membered rings, and their means are over the atoms. The mean bond length averages each kind of bond's median. The formation energy is from the elements' crystals and molecules, whose runs had their own cutoff and k-meshes, with no correction. The electrons' responses are plain r²SCAN's. The spectrum is our DFT code's, of independent electrons on a 2×2×2 mesh, with the empty bands raised by HSE06's shift. Tauc's line is fitted where α is 100,000 to 400,000 per cm. The index is at 1550 nm, from that spectrum alone. The index leaves out the defects' absorption, below the Tauc gap or under 0.25 eV in r²SCAN. A nearly gapless cell's index can be a fifth from the others'. In plain r²SCAN this cell's gap is 0.32 eV at Γ, but 0.07 eV on the spectrum's mesh, so a gap at Γ overstates its band gap.", "check_against_measurements": {"summary": "Against measurements on chalcogenide films and glasses, this method's mean error, and its root-mean-square error in a change, were: density 3% low and 4% (32 cases, and 1 with no value); Young's modulus 14% low and 20% (32 cases); index 7% high and 11% (18 cases); dielectric constant κ 4% high and 24% (8 cases, and 2 with no value); Tauc gap 22% low and 29% (27 cases). Over amorphous materials of all sorts, they were 1% high and 2% for 50 bond lengths, and 1% high and 13% for 53 coordination numbers. Between like materials the Tauc gap did no better than predicting no change. There were too few cases to judge dielectric constant κ. No formation energy or thermal conductivity was compared. The check didn't have our DFT code's relaxation, spectra and levels, so the errors with those are untested.", "properties": {"density": {"bar": "met", "least_change_taken_as_resolved": "10%"}, "Young's modulus": {"bar": "missed, with an error in a change of 20%, against a bar of 13% and 44% for predicting no change", "least_change_taken_as_resolved": "22%"}, "refractive index": {"bar": "missed, with an error in a change of 11%, against a bar of 3.5% and 22% for predicting no change", "least_change_taken_as_resolved": "13%"}, "mean bond length": {"bar": "missed, with an error in a change of 2.7% among films, against a bar of 2% and 22% for predicting no change", "least_change_taken_as_resolved": "4%"}, "mean coordination number": {"bar": "missed, with an error in a change of 13% (15% among films), against a bar of 10% and 69% for predicting no change", "least_change_taken_as_resolved": "17%"}}, "failed": {"Tauc gap, between like materials": "an error in a change of 29%, against a bar of 9% and 24% for predicting no change"}}, "atoms_in_the_cell": {"Ge": 13, "Sb": 32, "Te": 53}, "density_g_per_cm3": 5.812, "youngs_modulus_gpa": null, "mean_coordination": 2.714, "mean_bond_length_angstrom": 2.829, "formation_energy_ev_per_atom": 0.025, "refractive_index": 4.869, "tauc_gap_ev": 0.597, "bulk_modulus_gpa": null, "shear_modulus_gpa": null, "hse06_gap_between_levels_at_gamma_ev": 0.434, "failures": ["It gave no response to a field. As VASP had left it, its gap in r²SCAN is under 0.25 eV, which is too narrow for a finite field."], "structure_from_the_learned_potential": {"cubic_cell_side_angstrom": 14.755, "positions_angstrom": {"Ge": [[4.282, 8.186, 8.231], [10.443, 10.094, 0.819], [14.49, 10.468, 1.767], [11.696, 8.423, 10.927], [3.751, 6.018, 12.808], [13.506, 0.406, 12.564], [9.153, 7.511, 13.585], [11.295, 3.411, 13.776], [14.066, 8.364, 7.564], [12.941, 1.376, 1.644], [1.894, 12.196, 7.233], [2.849, 8.721, 0.382], [4.834, 9.971, 9.912]], "Sb": [[10.761, 11.211, 3.548], [3.964, 14.579, 14.197], [3.389, 5.975, 2.799], [5.131, 1.158, 6.225], [14.087, 5.778, 4.302], [7.86, 10.475, 7.27], [8.655, 7.667, 9.829], [10.93, 12.544, 10.617], [8.176, 13.914, 12.967], [1.572, 3.259, 6.808], [1.664, 2.587, 10.585], [9.768, 7.673, 5.009], [9.515, 1.654, 7.307], [11.996, 2.543, 5.943], [3.038, 8.683, 5.82], [5.921, 12.793, 7.195], [10.192, 4.643, 2.768], [1.366, 8.176, 11.143], [6.05, 13.803, 2.469], [14.614, 13.786, 4.096], [2.866, 12.655, 1.402], [11.935, 11.392, 6.602], [3.628, 14.748, 3.892], [14.153, 0.055, 8.562], [8.0, 3.875, 11.464], [0.904, 3.309, 14.396], [6.093, 4.101, 9.17], [7.761, 1.536, 5.015], [13.508, 9.846, 12.443], [6.752, 10.476, 14.568], [8.509, 4.299, 7.475], [7.652, 1.375, 1.768]], "Te": [[12.154, 8.757, 3.868], [1.464, 9.793, 8.495], [6.608, 1.332, 13.858], [8.104, 9.877, 4.18], [0.262, 11.236, 5.149], [13.708, 2.865, 8.535], [9.008, 4.209, 0.261], [9.582, 12.719, 7.627], [5.768, 3.378, 2.362], [10.102, 4.792, 9.812], [4.93, 6.647, 0.536], [5.719, 12.451, 12.736], [8.159, 0.725, 10.269], [5.513, 1.325, 9.557], [7.433, 10.379, 10.192], [5.174, 7.356, 4.494], [1.224, 11.147, 14.375], [13.713, 6.886, 9.815], [1.067, 6.453, 6.491], [10.493, 8.659, 7.592], [3.438, 1.807, 1.666], [4.672, 10.535, 1.884], [10.727, 1.935, 3.38], [11.18, 0.729, 14.418], [11.894, 5.403, 6.151], [3.058, 6.313, 9.645], [0.598, 0.48, 0.031], [12.905, 8.801, 0.313], [7.071, 6.611, 12.205], [1.843, 0.413, 6.902], [12.938, 12.777, 1.989], [3.969, 11.714, 5.485], [9.566, 10.037, 12.911], [13.092, 4.098, 1.03], [3.524, 3.145, 12.734], [12.396, 14.187, 5.82], [4.103, 12.424, 9.453], [11.539, 0.5, 10.28], [13.212, 11.426, 9.351], [4.421, 3.859, 6.096], [7.738, 4.784, 4.176], [11.37, 6.46, 12.777], [8.482, 12.452, 0.927], [1.171, 14.584, 10.937], [1.209, 6.636, 13.604], [6.732, 7.199, 7.678], [8.744, 8.036, 1.384], [7.838, 13.435, 4.651], [12.46, 12.427, 13.115], [3.971, 9.369, 12.289], [0.411, 3.163, 4.212], [1.492, 8.132, 2.705], [14.071, 3.355, 12.034]]}}, "structure_relaxed_by_dft": {"cubic_cell_side_angstrom": 14.911, "positions_angstrom": {"Ge": [[4.396, 8.325, 8.361], [10.706, 9.708, 0.903], [14.679, 10.591, 1.775], [11.826, 8.548, 11.056], [3.833, 6.103, 12.885], [13.716, 0.437, 12.473], [9.393, 7.491, 13.621], [11.67, 3.443, 14.05], [14.198, 8.722, 7.618], [13.131, 1.467, 1.889], [1.957, 12.381, 7.144], [3.066, 8.938, 0.437], [4.899, 10.103, 10.074]], "Sb": [[10.449, 11.307, 3.152], [3.387, 14.801, 14.875], [3.371, 5.982, 2.74], [5.33, 1.2, 6.274], [14.182, 6.028, 4.327], [7.908, 10.796, 7.475], [8.752, 7.782, 9.785], [11.025, 12.778, 10.721], [8.097, 14.108, 12.914], [1.68, 3.345, 6.884], [1.659, 2.802, 10.608], [9.711, 7.871, 5.128], [9.659, 1.662, 7.388], [12.087, 2.647, 5.977], [3.101, 8.804, 5.977], [5.946, 13.056, 7.582], [10.439, 4.821, 2.658], [1.359, 8.145, 11.122], [6.238, 13.934, 2.533], [14.597, 13.85, 4.023], [2.617, 12.643, 1.797], [12.26, 11.522, 6.757], [3.876, 14.786, 4.102], [14.303, 0.166, 8.57], [8.301, 4.127, 11.598], [0.999, 3.256, 14.557], [6.122, 3.978, 9.662], [7.967, 1.481, 5.041], [13.691, 9.879, 12.618], [6.998, 10.62, 0.013], [8.2, 4.114, 7.585], [7.746, 1.382, 1.542]], "Te": [[12.091, 8.94, 4.014], [1.418, 10.159, 8.646], [6.6, 1.41, 13.854], [8.002, 9.901, 4.121], [0.252, 11.36, 5.199], [13.884, 2.982, 8.608], [9.242, 4.074, 0.233], [9.793, 12.886, 7.679], [6.016, 3.416, 2.481], [10.094, 4.98, 9.559], [4.957, 6.741, 0.51], [5.859, 12.382, 13.069], [7.791, 14.839, 10.149], [5.421, 1.314, 10.276], [7.518, 10.482, 10.329], [5.072, 7.245, 4.621], [1.272, 11.374, 14.567], [13.745, 7.071, 9.745], [0.927, 6.743, 6.544], [10.484, 8.857, 7.706], [3.412, 1.874, 2.014], [4.71, 10.698, 1.95], [10.855, 2.046, 3.362], [11.604, 0.771, 14.597], [11.935, 5.464, 6.066], [3.076, 6.396, 9.626], [0.551, 0.362, 14.867], [13.149, 8.793, 0.31], [7.203, 6.642, 12.372], [1.716, 0.516, 6.685], [12.973, 12.765, 1.939], [4.22, 11.816, 5.681], [9.719, 10.121, 13.304], [13.412, 4.113, 1.141], [3.488, 3.18, 12.815], [12.45, 14.29, 5.863], [4.112, 12.57, 9.702], [11.717, 0.591, 10.372], [13.337, 11.744, 9.439], [4.552, 3.872, 6.129], [7.967, 4.939, 4.01], [11.528, 6.386, 12.665], [8.637, 12.722, 1.048], [1.298, 0.01, 10.809], [1.233, 6.647, 13.553], [6.718, 7.14, 7.831], [9.141, 7.608, 1.306], [7.966, 13.573, 4.759], [12.665, 12.452, 13.122], [3.919, 9.386, 12.362], [0.509, 3.488, 4.288], [1.478, 8.074, 2.559], [14.22, 3.314, 12.203]]}}, "structure_as_vasp_had_left_it": {"cubic_cell_side_angstrom": 14.918, "positions_angstrom": {"Ge": [[4.391, 8.32, 8.366], [10.716, 9.723, 0.908], [14.692, 10.597, 1.782], [11.815, 8.548, 11.067], [3.842, 6.101, 12.882], [13.721, 0.434, 12.477], [9.389, 7.503, 13.641], [11.697, 3.46, 14.068], [14.193, 8.722, 7.633], [13.142, 1.455, 1.891], [1.987, 12.399, 7.184], [3.058, 8.932, 0.429], [4.902, 10.105, 10.075]], "Sb": [[10.468, 11.337, 3.152], [3.392, 14.799, 14.902], [3.373, 5.974, 2.729], [5.342, 1.18, 6.297], [14.192, 6.048, 4.322], [7.935, 10.777, 7.468], [8.767, 7.781, 9.802], [11.024, 12.787, 10.711], [8.098, 14.106, 12.912], [1.691, 3.34, 6.884], [1.646, 2.814, 10.592], [9.728, 7.874, 5.111], [9.676, 1.656, 7.402], [12.101, 2.641, 5.972], [3.086, 8.801, 5.981], [5.969, 13.055, 7.593], [10.444, 4.825, 2.658], [1.354, 8.153, 11.135], [6.252, 13.946, 2.536], [14.61, 13.881, 4.025], [2.615, 12.634, 1.815], [12.31, 11.512, 6.752], [3.864, 14.765, 4.131], [14.28, 0.168, 8.573], [8.278, 4.133, 11.6], [1.008, 3.262, 14.56], [6.128, 4.006, 9.614], [7.972, 1.487, 5.051], [13.69, 9.891, 12.62], [6.989, 10.612, 0.007], [8.255, 4.138, 7.573], [7.757, 1.395, 1.536]], "Te": [[12.117, 8.974, 4.022], [1.41, 10.159, 8.664], [6.606, 1.414, 13.849], [8.005, 9.919, 4.144], [0.256, 11.386, 5.214], [13.892, 2.999, 8.606], [9.247, 4.082, 0.222], [9.811, 12.885, 7.677], [5.997, 3.403, 2.5], [10.119, 4.979, 9.59], [4.973, 6.746, 0.505], [5.849, 12.384, 13.072], [7.778, 14.826, 10.136], [5.431, 1.343, 10.292], [7.525, 10.481, 10.338], [5.067, 7.234, 4.63], [1.274, 11.38, 14.571], [13.739, 7.065, 9.757], [0.923, 6.736, 6.561], [10.487, 8.856, 7.704], [3.392, 1.862, 2.042], [4.714, 10.688, 1.953], [10.854, 2.04, 3.357], [11.61, 0.777, 14.595], [11.932, 5.466, 6.053], [3.073, 6.389, 9.639], [0.552, 0.361, 14.866], [13.159, 8.797, 0.312], [7.198, 6.664, 12.374], [1.682, 0.499, 6.642], [12.977, 12.777, 1.939], [4.229, 11.816, 5.69], [9.724, 10.137, 13.315], [13.436, 4.114, 1.165], [3.488, 3.172, 12.807], [12.44, 14.29, 5.857], [4.111, 12.579, 9.708], [11.717, 0.602, 10.373], [13.366, 11.77, 9.455], [4.559, 3.862, 6.114], [7.962, 4.96, 4.001], [11.527, 6.391, 12.689], [8.62, 12.735, 1.046], [1.294, 0.015, 10.792], [1.236, 6.647, 13.574], [6.718, 7.137, 7.838], [9.141, 7.626, 1.322], [7.981, 13.579, 4.772], [12.658, 12.467, 13.132], [3.917, 9.383, 12.364], [0.517, 3.502, 4.281], [1.473, 8.073, 2.569], [14.216, 3.324, 12.209]]}}, "notes_on_the_results": {"why_null": "Values of youngs_modulus_gpa, bulk_modulus_gpa and shear_modulus_gpa that aren't known to be sound are left out."}, "run_times": ["melt and quench on a learned NEP in LAMMPS, and an anneal on PET-MAD-S 1.6, 6 runs (98 to 102 atoms): 1,151 to 1,814 s each on 4 vCPUs (AMD EPYC).", "r²SCAN+rVV10 relaxation in our DFT code, 6 runs (98 to 102 atoms): 104 to 174 s each on 8 vCPUs (AMD EPYC, Intel Xeon).", "r²SCAN optical spectrum and HSE06 levels in our DFT code, 6 runs (98 to 102 atoms): 109 to 241 s each on 16 vCPUs (AMD EPYC, Intel Xeon)."]}